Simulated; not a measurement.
{"formula": "Y2CuSi", "space_group": "Amm2", "property": "magnetic moments under pressure", "method": {"name": "r²SCAN, from cells of slightly less and more volume with the shape and atoms relaxed, at 0 K", "program": "dft", "known_error": "In our tests of r²SCAN on three strongly magnetic metals, the net moment's fall with pressure was within 12% of the measured one in two of them, but three times too small in YFe₂, and in 29 crystals whose d ln m/d ln V was 1 or more, another meta-GGA found no magnetic order in half, and typically differed by a factor of two in the rest."}, "caution": "The crystal's structure or ground state is in some doubt; see the notes after the results.", "values": {"log_moment_slope_with_log_volume": -3.53, "hydrostatic_bulk_modulus_GPa": 77.3}, "structure": {"cell": {"a": 4.074, "b": 4.068, "c": 10.715}, "sites": [["Y", "2a", 0, 0, 0], ["Y", "2b", 0.5, 0, 0.2796], ["Cu", "2a", 0, 0, 0.7041], ["Si", "2b", 0.5, 0, 0.5691]], "relaxed_in": "r²SCAN", "starting_structure": "a calculated one from the Alexandria database"}, "ground_state": {"method": "r²SCAN", "program": "dft", "energy_above_hull_meV_per_atom": 15, "magnetic_order": "ferromagnetic", "kind_of_order_is_decided_in_this_method": false}, "notes_on_the_results": {"notes": ["With 2% less and more volume (steps of 0.02 in ln V), and the shape and atoms relaxed, in the same magnetic order, the pressure changes by +1.61 and −1.48 GPa, which is a bulk modulus of 77.3 GPa. Each 1% of volume changes a by 0.28%, b by 0.35% and c by 0.38%.", "The integral of the spin density's size, which is 0.11 μB per atom, changes by +7.00% when squeezed and by −7.13% when stretched, so d ln m/d ln V is −3.53. The net moment changes by +0.027 and −0.026 μB per formula unit.", "The remaining notes are on the crystal's structure and ground state.", "The magnetic order is undecided, since the lowest states are too close to rank with confidence. DFT often gives a metal weak moments that the real one lacks, so this one's may not be real."]}, "run_times": {"this_property": ["r²SCAN relaxation in a fixed cell, 6 runs (4 atoms, 2,304 k-points, spin-polarised): from 40 s (1 step) to 87 s (4 steps) on 16 vCPUs (AMD EPYC), summing to 6.2 min."]}}